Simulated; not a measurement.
{"material": "amorphous Ti₆₈La₃₂ oxide", "family": "amorphous high-κ oxides", "design": {"base": "Ti", "second": "La", "second_percent": 32, "third": null, "third_percent": 0, "fourth": null, "fourth_percent": 0, "nitrogen": 0}, "nominal_atomic_percent": {"La": 11.27, "O": 64.79, "Ti": 23.94}, "method": "The learned potential PET-MAD-S 1.6 cooled 6 melts of about 100 atoms (starting temperature 3200 to 3800 K) at 70 to 84 K/ps, with its pressure corrected to DFT's, to 45% of their starting temperature, and then to 300 K in a few ps. r²SCAN+rVV10 then relaxed each glass's atoms and volume at 0 K. Springs kept the hot anions from pairing. So fast a quench leaves more disorder than a real glass has, and the composition may really crystallise or unmix. VASP then calculated the cells in r²SCAN+rVV10 at one k-point, without spin. A cell counts as relaxed if no force is over 0.15 eV/Å. A learned potential proposes how the ions follow a strain or a field, and directions in which it slides are pinned. That can leave one cell's modulus a fifth too high. The moduli are Voigt's averages, an upper bound. Neighbours are counted within 1.32 times the cation's usual distance to its three nearest anions, and their means are over the cations. The mean bond length averages each kind of bond's median. The formation energy is from the elements' crystals and molecules, whose runs had their own cutoff and k-meshes, with no correction. The electrons' responses are plain r²SCAN's. The spectrum is of independent electrons on a finer mesh, with the empty bands raised by HSE06's shift. Tauc's line is fitted where α is 30,000 to 200,000 per cm, and no gap is given where it ends well below the cells' lowest transitions. The index is at 633 nm, from ε∞ in a finite field, with that spectrum's dispersion.", "check_against_measurements": {"summary": "Against measurements on dense films and bulk glasses of oxides and oxynitrides, this method's mean error, and its root-mean-square error in a change, were: density 1% low and 5% (45 cases); Young's modulus 18% low and 21% (29 cases); index 1% high and 3% (34 cases); dielectric constant κ 3% low and 37% (76 cases); Tauc gap 13% low and 23% (31 cases, and 1 with no value). Over amorphous materials of all sorts, they were 1% high and 2% for 50 bond lengths, and 1% high and 13% for 53 coordination numbers. No formation energy or thermal conductivity was compared.", "properties": {"density": {"bar": "met", "least_change_taken_as_resolved": "12%"}, "Young's modulus": {"bar": "missed, with an error in a change of 21% (23% among films), against a bar of 11% and 64% for predicting no change", "least_change_taken_as_resolved": "26%"}, "refractive index": {"bar": "missed, with an error in a change of 4.1% among films, against a bar of 3.5% and 19% for predicting no change", "least_change_taken_as_resolved": "7%"}, "dielectric constant κ": {"bar": "missed, with an error in a change of 37% (45% among films), against a bar of 15% and 90% for predicting no change", "least_change_taken_as_resolved": "57%"}, "Tauc gap": {"bar": "missed, with an error in a change of 23%, against a bar of 9% and 39% for predicting no change", "least_change_taken_as_resolved": "26%"}, "mean bond length": {"bar": "missed, with an error in a change of 2.7% among films, against a bar of 2% and 22% for predicting no change", "least_change_taken_as_resolved": "4%"}, "mean coordination number": {"bar": "missed, with an error in a change of 13% (15% among films), against a bar of 10% and 69% for predicting no change", "least_change_taken_as_resolved": "17%"}}}, "known_limit": "In the comparison with measurements, five of nine films with much La or Zr had a calculated κ of 1.6 to 1.8 times the measured one, though two of LaLuO₃ had a third too little. So a rise in κ that comes from adding either may not be real.", "density_g_per_cm3": {"mean": 4.928, "standard_error": 0.04, "cells": 6}, "youngs_modulus_gpa": {"mean": 107.873, "standard_error": 3.461, "cells": 6}, "refractive_index": {"mean": 2.27, "standard_error": 0.015, "cells": 4}, "static_dielectric_constant": {"mean": 29.423, "standard_error": 1.013, "cells": 4}, "tauc_gap_ev": {"mean": 4.238, "standard_error": 0.046, "cells": 4}, "mean_coordination": {"mean": 6.481, "standard_error": 0.063, "cells": 6}, "mean_bond_length_angstrom": {"mean": 2.187, "standard_error": 0.009, "cells": 6}, "formation_energy_ev_per_atom": {"mean": -3.514, "standard_error": 0.006, "cells": 6}, "reuss_lower_bound_on_youngs_modulus_gpa": 99.983, "neighbours": {"La": {"O": {"number": 8.382, "median_distance_angstrom": 2.548}}, "O": {"La": {"number": 1.462, "median_distance_angstrom": 2.548}, "Ti": {"number": 2.062, "median_distance_angstrom": 1.932}}, "Ti": {"O": {"number": 5.583, "median_distance_angstrom": 1.932}}}, "spectrum": {"note": "Near and below the gap it includes the defect states that so fast a quench leaves.", "photon_energy_ev": [3.2, 3.7, 4.2, 4.7, 5.2, 5.7, 6.2, 6.7, 7.2], "epsilon_2": [0.0, 0.0, 0.046, 0.778, 2.962, 5.014, 5.757, 5.567, 5.331]}, "notes_on_the_results": {"remarks": ["HSE06's highest filled and lowest empty levels at Γ, which may be a defect's, lie 4.11, 4.17, 3.97, 4.37 eV apart in the cells. It puts the six levels on each side of the gap 1.18 eV further apart, on average, than r²SCAN does.", "Tauc's line is fitted to the cells' mean r²SCAN spectrum of independent electrons, raised by that much, where α is 30,000 to 200,000 cm⁻¹. α first reaches 10,000 cm⁻¹ at 4.35 eV and 100,000 cm⁻¹ at 4.85 eV.", "The cells' own indices are 2.286, 2.297, 2.269, 2.227, and those cells' mean density is 4.946 g/cm³."]}, "run_times": ["melt and quench on the learned potential PET-MAD-S 1.6 (with VASP's single points, to correct its pressure), 6 runs (97 to 102 atoms): 6,813 to 9,211 s each on 4 vCPUs (AMD EPYC).", "r²SCAN+rVV10 relaxation in VASP, 6 runs (97 to 102 atoms): 505 to 2,739 s each on 16 vCPUs (AMD EPYC).", "r²SCAN response to a field in VASP, 4 runs (97 to 102 atoms): 2,277 to 3,523 s each on 16 vCPUs (AMD EPYC).", "r²SCAN+rVV10 force constants in VASP, 4 runs (97 to 102 atoms): 957 to 1,556 s each on 16 vCPUs (AMD EPYC, Intel Xeon).", "r²SCAN+rVV10 elastic constants in VASP, 6 runs (97 to 102 atoms): 1,288 to 3,005 s each on 16 vCPUs (AMD EPYC, Intel Xeon).", "HSE06 levels in VASP, 4 runs (97 to 102 atoms): 398 to 640 s each on 16 vCPUs (AMD EPYC).", "r²SCAN optical spectrum in VASP, 4 runs (97 to 102 atoms): 804 to 2,022 s each on 16 vCPUs (AMD EPYC, Intel Xeon)."]}